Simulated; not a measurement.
{"formula": "Cs3Bi2NpSe6", "space_group": "C2/m", "property": "magnetic ordering temperature, exchange couplings and magnons", "method": {"name": "r²SCAN+rVV10 fit to collinear orders' energies, with a classical Monte Carlo", "program": "The DFT code and UppASD 6.0.2", "known_error": "Our tests had too few crystals with such spins to give its error."}, "notes": ["These values belong to the calculated collinear order, which may well not be the real one, and another order would have others.", "The couplings are from the energies of collinear orders, with the relaxed crystal held. 10 runs were made, in cells of up to 24 atoms. The k-meshes have 12 to 18 points.", "The Curie–Weiss temperature is much rougher than an ordering temperature, and can have the wrong sign where couplings compete.", "With the same couplings, quantum spins S would have mean-field and Curie–Weiss temperatures (S + 1)/S times as large as these classical ones.", "The remaining notes are on the crystal's structure and ground state.", "A partly filled 5f shell has several states in r²SCAN, and a calculation can end in one that is up to 0.1 eV per atom above the lowest, with another gap and another ranking of the magnetic orders.", "The ground state's moments on neptunium are the spins alone, without the orbital moments that spin–orbit coupling brings. The real moments on neptunium, and their order, may be quite different, or they may vanish.", "r²SCAN puts the filled 5f levels of neptunium too high and the empty ones too low, so the real gap may be much wider than r²SCAN's.", "The ground state's band edges weren't searched for again with spin–orbit coupling, so its gap with that may be too wide. The ground state's two gaps alone don't show whether spin–orbit coupling has inverted the bands.", "With spin–orbit coupling a gap in r²SCAN+rVV10 is usually too narrow, unless the bands are inverted, so it needn't be nearer the real one than the gap without.", "r²SCAN+rVV10 can choose the wrong magnetic order, or give one to a crystal that really has none."], "caution": "Some of these results are doubtful; see the notes after them.", "values": {"neel_temperature_K": null}, "structure": {"cell": {"a": 7.484, "b": 12.963, "c": 8.703, "beta": 106.65}, "sites": [["Cs", "2a", 0, 0, 0], ["Cs", "4g", 0, 0.3329, 0], ["Bi", "4h", 0, 0.1666, 0.5], ["Np", "2d", 0, 0.5, 0.5], ["Se", "4i", 0.2314, 0, 0.6932], ["Se", "8j", 0.2309, 0.3335, 0.6932]], "relaxed_in": "r²SCAN+rVV10", "starting_structure": "a calculated one from the Alexandria database"}, "ground_state": {"method": "r²SCAN+rVV10", "program": "dft", "energy_above_hull_meV_per_atom": 0, "magnetic_order": "antiferromagnetic"}, "notes_on_the_results": {"notes": ["The fit is too poor for any of the figures below to be given as a value. Such a misfit comes from couplings of more than two spins, from orbitals that are filled differently in different orders, or from longer couplings than could be fitted.", "They are fitted to E = −Σ J e·e over pairs of unit vectors, so a positive J favours parallel spins. There are 3 couplings, out to 8.7 Å, which take in those of longer bonds. Of the couplings, 2 are too small to tell from none, and taken as none. The fit misses the energies by 5.1 meV per spin, where those energies span 18 meV per spin. The spins are Np 4.0 μB, by the orders' net moments. Spin–orbit coupling is left out, and the functional describes the f moments of Np badly, so what follows may be far from the truth.", "The chief couplings in meV, each with the first atom's number of such neighbours and how their spins lie: Np–Np +1.63 (4 at 7.48 Å, opposed).", "All of one atom's couplings add up to: Np −6.53 meV. In such a sum each counts as positive where it favours this order. In the model, parallel spins lie 6.5 meV per spin below this order, with the structure held.", "Cooled in UppASD, the model ends in a spiral or canted state, 6.5 meV per spin below this order. In that state the Np–Np pairs at 7.48 Å that are opposed in this order have a mean cosine of +1.00. The gain is under twice what the fit misses its own energies by, so it doesn't show which state is really lower.", "In a classical Monte Carlo (UppASD) the cooled state orders at 11 K, against 25 K in mean field. That state isn't the collinear order that was calculated. In one direction its order has next to no stiffness, since its layers or chains are hardly coupled or since couplings cancel, and a lone layer or chain of such spins never quite orders. So the Monte Carlo's figure is only an estimate: the temperature at which the order spreads across the finite sample that was simulated, or across one of its layers. Whether and where the real crystal orders would depend on its anisotropy and on quantum fluctuations, which are left out. The Curie–Weiss temperature is +25 K for these classical spins."]}, "run_times": {"this_property": ["r²SCAN+rVV10 single point, 10 runs (24 atoms, spin-polarised): from 93 s (12 k-points) to 23 min (18 k-points) on 16 vCPUs, summing to 60 min.", "UppASD, classical Heisenberg Monte Carlo temperature scan with the model's ground state (2 spins and 4 couplings per cell, supercells of some thousands of spins): 2.0 min on 16 vCPUs (AMD EPYC).", "Together these used 17 vCPU-hours."]}}